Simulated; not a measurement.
{"material": "amorphous SiO₂/largely crystalline HfO₂ with an oxide layer of 75% Ca and 25% V", "family": "dipole layers between amorphous silica and largely crystalline hafnia", "design": {"dopant": "Ca", "codopant": "V", "share": 25}, "added_cations_1e14_per_cm2": {"Ca": 5.44, "V": 1.81}, "method": "Learned potentials made this structure. NEP89 quenched the two films, and PET-MAD relaxed them, and then, with every mass set to 25 u, melted the middle of the stack at 5000 K, held it at 3200 K for 4.5 ps, cooled it to 1400 K in 9 ps and then to 100 K, and relaxed it. r²SCAN at 500 eV (PAW, Γ point, dipole correction) then relaxed it for up to 12 steps, towards 0.12 eV/Å. Atoms tagged 0 stayed where the potentials put them, and those tagged 2 moved as one body. The undoped stacks' and crystalline oxides' values were calculated beforehand in the DFT code, with the same PAW files. A threshold shift is the vacuum step of a blank, which is the same stack with a layer of HfO₂, less this stack's.", "check_against_measurements": "This method missed its check: for six elements, differences between mean shifts were 0.32 V off, where 0.25 was allowed and predicting no change gives 0.44. That supports a large change's direction, and not its size. The other quantities are unchecked. No measured shift was compared for Ca. No measured shift was compared for V.", "limits": "There is no silicon channel, gate metal or fixed charge, and the layer was put at the interface by hand. The potentials have no explicit long-range electrostatics. PET-MAD's energies favour large dipoles more than r²SCAN's do, so it probably exaggerates differences between layers. The slab's free faces can set its gap. The melt's height is fixed by an assumed volume for each oxide, which the added thickness mostly repeats.", "note": "This is one small glass. Its step scatters from glass to glass by 0.6 to 1.2 V, depending on the layer, so only the mean of many is a prediction. A state's shares are as the DFT code divides it among the atoms, and another division would give other shares.", "zero_of_the_shifts": "The blank only adds HfO₂ to HfO₂, which should shift nothing, yet its vacuum step lies 0.26 ± 0.05 V from that of the stack with no layer, for an unknown cause. So the zero of these shifts is unsure by about that much, and those from the blank were mostly more negative than the measured ones.", "threshold_shift_of_all_cells_V": {"mean": -0.585, "standard_error": 0.078, "cells": 127, "mean_from_the_stack_with_no_layer": -0.326}, "r2SCAN": {"vacuum_step_hafnia_less_silica_eV": -0.918, "slab_gap_eV": 2.303, "highest_filled_state_shares": {"O": 0.95, "Si": 0.01, "Hf": 0.03, "Ca": 0.01, "V": 0.01}, "lowest_empty_state_shares": {"O": 0.3, "Si": 0.01, "Hf": 0.01, "Ca": 0.0, "V": 0.67}, "threshold_shift_V": -0.671, "largest_force_left_eV_per_angstrom": 0.109, "dopants": {"Ca": {"effective_coordination_number": 5.12, "oxygen_bond_angstrom": 2.352, "share_of_its_oxygens_on_Si": 0.32, "share_of_its_oxygens_on_Hf": 0.56}, "V": {"effective_coordination_number": 3.78, "oxygen_bond_angstrom": 1.7, "share_of_its_oxygens_on_Si": 0.25, "share_of_its_oxygens_on_Hf": 0.38}}, "Si_O_Si_bridges": 44, "oxygens_on_one_Si": 8, "O_O_bonds": 0}, "structure_from_the_learned_potentials": {"cell_angstrom": [10.5, 10.5, 29.0], "elements": "O Si O O Si O O O O O O O Si Si O O Si Si O O Si O O O O O O Si Si O Si Si O Si Si Si O Si O O O Si Si O O O O O Si Si O O Si Si O O O O O O Si O O O O Si O O O O Si O O O O Hf O O Hf O O O O O O O Hf O O O O O O Hf O O O O Hf O O O Hf Hf O O Hf Hf O O O O O O O O Hf O Hf O Hf Hf O Hf O Hf O Hf O Hf Hf O Hf O O Hf O Hf Hf O O Hf O Hf O Ca O O O O O Ca Ca O O Ca O V Ca Ca O V O", "tags": "1110101000100111000001001001111110110001010111110001001000010100101100101222221122111122212121221122121111222111111212221222212121112121222112111111111111111111111", "positions_angstrom": [[3.585, 4.195, 10.573], [2.293, 7.675, 12.002], [10.258, 1.748, 11.024], [10.174, 3.996, 5.371], [4.234, 0.935, 10.533], [6.128, 1.006, 5.849], [9.304, 7.366, 12.456], [4.032, 7.667, 8.472], [0.287, 7.834, 7.687], [8.171, 8.088, 8.036], [5.177, 7.754, 15.014], [9.475, 1.37, 5.762], [5.433, 10.312, 6.743], [3.068, 3.326, 9.335], [9.911, 8.388, 10.011], [9.19, 10.031, 11.805], [9.619, 8.668, 8.437], [2.504, 10.096, 7.005], [2.319, 4.42, 5.749], [2.261, 8.677, 6.202], [0.765, 8.012, 6.142], [6.821, 6.949, 10.136], [1.303, 0.606, 6.632], [10.314, 9.224, 5.532], [4.803, 5.978, 11.8], [5.412, 8.695, 6.426], [7.575, 3.194, 5.673], [3.505, 5.023, 11.936], [4.932, 8.54, 13.642], [3.651, 1.811, 9.269], [6.213, 6.732, 11.632], [8.795, 1.052, 11.232], [9.931, 4.241, 10.062], [4.936, 7.294, 7.168], [1.846, 3.482, 13.593], [0.436, 3.194, 10.788], [6.409, 2.52, 7.975], [6.594, 1.3, 9.036], [6.242, 6.45, 7.615], [1.508, 3.048, 9.583], [8.523, 5.543, 8.595], [9.93, 8.619, 11.617], [10.264, 0.127, 6.416], [8.069, 1.06, 9.742], [1.6, 9.458, 15.527], [3.382, 8.301, 13.013], [7.956, 6.666, 14.928], [4.358, 9.808, 10.278], [9.132, 2.937, 6.079], [0.816, 5.0, 6.003], [6.099, 10.469, 8.226], [2.563, 7.905, 10.446], [6.217, 2.586, 6.35], [9.75, 4.507, 8.469], [2.259, 6.077, 12.17], [9.269, 3.171, 7.683], [0.504, 5.069, 7.601], [4.152, 6.164, 6.292], [0.719, 6.55, 5.439], [4.758, 10.103, 14.041], [3.755, 4.588, 6.522], [3.668, 1.201, 11.976], [2.544, 9.824, 8.597], [3.454, 4.271, 8.086], [0.963, 8.625, 12.255], [7.463, 6.754, 8.608], [3.404, 3.927, 13.126], [8.02, 1.726, 12.449], [3.888, 0.28, 6.602], [4.923, 3.544, 6.024], [3.422, 8.792, 9.446], [9.679, 10.195, 7.879], [6.878, 4.534, 16.491], [2.749, 2.56, 21.609], [0.023, 2.552, 21.804], [4.153, 7.802, 22.099], [2.781, 0.804, 23.56], [8.033, 0.804, 23.56], [5.397, 4.321, 17.762], [6.742, 8.242, 19.38], [0.017, 6.049, 21.808], [8.027, 4.303, 23.575], [9.235, 4.712, 14.107], [2.067, 2.562, 17.651], [8.085, 2.158, 17.92], [9.258, 4.693, 19.962], [9.4, 4.299, 22.099], [2.777, 4.301, 23.57], [0.342, 0.797, 23.619], [1.618, 4.446, 14.87], [2.74, 6.046, 21.612], [0.147, 5.899, 17.059], [7.99, 6.047, 21.614], [7.246, 6.181, 19.605], [8.0, 2.563, 21.614], [0.024, 9.547, 21.8], [6.623, 0.36, 19.522], [4.058, 7.853, 20.055], [1.491, 2.552, 23.192], [8.03, 7.8, 23.565], [1.516, 7.373, 19.427], [5.588, 7.807, 23.629], [5.034, 9.523, 19.234], [8.814, 5.066, 16.303], [9.554, 8.469, 15.736], [1.466, 4.828, 19.05], [4.153, 4.303, 22.099], [6.742, 2.555, 23.196], [5.269, 9.551, 21.807], [7.022, 1.463, 15.166], [9.085, 0.885, 20.013], [5.375, 2.298, 17.987], [8.328, 6.302, 17.936], [3.9, 4.16, 19.938], [5.474, 9.776, 17.263], [0.338, 7.8, 23.624], [1.526, 4.342, 16.853], [5.593, 0.803, 23.622], [9.405, 7.798, 22.096], [5.586, 4.303, 23.628], [8.395, 9.554, 19.356], [4.159, 0.805, 22.095], [2.778, 7.8, 23.567], [6.737, 6.052, 23.199], [5.274, 2.556, 21.806], [7.289, 2.258, 19.665], [5.266, 6.055, 21.813], [1.706, 9.457, 19.571], [2.747, 9.55, 21.611], [3.203, 6.016, 19.333], [10.384, 6.119, 19.071], [6.654, 4.189, 19.464], [1.49, 9.547, 23.191], [1.435, 0.978, 19.742], [7.999, 9.55, 21.612], [2.916, 2.282, 19.44], [0.336, 4.299, 23.625], [9.41, 0.799, 22.094], [6.74, 9.552, 23.193], [4.117, 0.769, 20.014], [10.056, 0.637, 15.986], [1.486, 6.047, 23.196], [9.264, 7.72, 19.993], [6.739, 0.943, 16.988], [5.384, 6.159, 18.661], [7.014, 8.03, 16.552], [7.213, 5.694, 12.433], [3.125, 9.499, 18.294], [0.102, 9.576, 18.254], [1.456, 1.986, 13.977], [6.018, 8.139, 12.448], [3.673, 9.082, 16.169], [5.898, 1.398, 13.2], [3.442, 5.119, 17.367], [5.783, 1.465, 10.454], [2.349, 0.077, 13.452], [8.035, 9.895, 17.448], [0.075, 9.571, 16.352], [9.259, 2.104, 14.503], [10.343, 1.664, 18.082], [0.968, 3.784, 12.193], [8.533, 6.114, 13.475], [9.997, 3.492, 16.522]]}, "structure_after_r2SCAN": {"cell_angstrom": [10.5, 10.5, 29.0], "elements": "O Si O O Si O O O O O O O Si Si O O Si Si O O Si O O O O O O Si Si O Si Si O Si Si Si O Si O O O Si Si O O O O O Si Si O O Si Si O O O O O O Si O O O O Si O O O O Si O O O O Hf O O Hf O O O O O O O Hf O O O O O O Hf O O O O Hf O O O Hf Hf O O Hf Hf O O O O O O O O Hf O Hf O Hf Hf O Hf O Hf O Hf O Hf Hf O Hf O O Hf O Hf Hf O O Hf O Hf O Ca O O O O O Ca Ca O O Ca O V Ca Ca O V O", "tags": "1110101000100111000001001001111110110001010111110001001000010100101100101222221122111122212121221122121111222111111212221222212121112121222112111111111111111111111", "positions_angstrom": [[3.52, 4.169, 10.559], [2.247, 7.728, 11.997], [10.271, 1.733, 11.023], [10.174, 3.996, 5.371], [4.196, 0.943, 10.439], [6.128, 1.006, 5.849], [9.24, 7.396, 12.326], [4.032, 7.667, 8.472], [0.287, 7.834, 7.687], [8.171, 8.088, 8.036], [5.216, 7.995, 14.894], [9.475, 1.37, 5.762], [5.433, 10.312, 6.743], [3.057, 3.299, 9.298], [9.929, 8.449, 9.999], [9.128, 10.076, 11.803], [9.619, 8.668, 8.437], [2.504, 10.096, 7.005], [2.319, 4.42, 5.749], [2.261, 8.677, 6.202], [0.765, 8.012, 6.142], [6.825, 7.001, 10.102], [1.303, 0.606, 6.632], [10.314, 9.224, 5.532], [4.702, 6.096, 11.601], [5.412, 8.695, 6.426], [7.575, 3.194, 5.673], [3.456, 5.097, 11.857], [4.907, 8.716, 13.505], [3.696, 1.816, 9.143], [6.126, 6.82, 11.549], [8.779, 1.089, 11.205], [9.954, 4.222, 10.049], [4.936, 7.294, 7.168], [1.884, 3.61, 13.542], [0.466, 3.162, 10.74], [6.409, 2.52, 7.975], [6.594, 1.3, 9.036], [6.242, 6.45, 7.615], [1.503, 2.967, 9.513], [8.523, 5.543, 8.595], [9.9, 8.687, 11.592], [10.264, 0.127, 6.416], [8.07, 1.072, 9.713], [1.493, 9.611, 15.356], [3.328, 8.36, 13.012], [7.949, 6.897, 14.79], [4.366, 9.814, 10.257], [9.132, 2.937, 6.079], [0.816, 5.0, 6.003], [6.099, 10.469, 8.226], [2.525, 7.959, 10.444], [6.217, 2.586, 6.35], [9.75, 4.507, 8.469], [2.194, 6.125, 12.118], [9.269, 3.171, 7.683], [0.504, 5.069, 7.601], [4.152, 6.164, 6.292], [0.719, 6.55, 5.439], [4.729, 10.291, 13.776], [3.755, 4.588, 6.522], [3.502, 1.311, 11.792], [2.544, 9.824, 8.597], [3.454, 4.271, 8.086], [0.914, 8.672, 12.25], [7.463, 6.754, 8.608], [3.454, 4.055, 13.103], [7.984, 1.852, 12.346], [3.888, 0.28, 6.602], [4.923, 3.544, 6.024], [3.419, 8.794, 9.443], [9.679, 10.195, 7.879], [6.638, 4.913, 16.262], [2.592, 3.036, 21.33], [-0.134, 3.028, 21.525], [3.996, 8.277, 21.82], [2.624, 1.279, 23.281], [7.876, 1.28, 23.282], [5.16, 4.786, 17.534], [6.593, 8.718, 19.109], [-0.14, 6.524, 21.529], [7.87, 4.778, 23.296], [9.092, 4.817, 14.0], [1.949, 3.03, 17.408], [7.898, 2.661, 17.637], [9.092, 5.128, 19.689], [9.243, 4.775, 21.82], [2.62, 4.776, 23.291], [0.186, 1.273, 23.34], [1.527, 4.713, 14.659], [2.584, 6.522, 21.333], [-0.067, 6.299, 16.808], [7.834, 6.522, 21.335], [7.04, 6.656, 19.35], [7.843, 3.038, 21.335], [-0.133, 10.022, 21.521], [6.467, 0.849, 19.218], [3.876, 8.346, 19.782], [1.334, 3.027, 22.913], [7.873, 8.275, 23.286], [1.351, 7.836, 19.132], [5.432, 8.282, 23.35], [4.894, 9.984, 18.958], [8.601, 5.333, 16.196], [9.35, 8.874, 15.526], [1.297, 5.29, 18.819], [3.996, 4.779, 21.82], [6.585, 3.03, 22.917], [5.113, 10.027, 21.528], [6.876, 1.855, 14.96], [8.932, 1.367, 19.73], [5.141, 2.758, 17.759], [8.127, 6.718, 17.693], [3.756, 4.628, 19.643], [5.321, 10.18, 16.984], [0.182, 8.276, 23.345], [1.348, 4.773, 16.632], [5.436, 1.279, 23.343], [9.248, 8.273, 21.817], [5.429, 4.778, 23.349], [8.246, 10.029, 19.102], [4.002, 1.28, 21.816], [2.621, 8.275, 23.288], [6.58, 6.528, 22.92], [5.117, 3.031, 21.527], [7.142, 2.75, 19.396], [5.11, 6.53, 21.534], [1.598, 9.91, 19.32], [2.591, 10.026, 21.332], [3.016, 6.497, 19.082], [10.212, 6.569, 18.822], [6.469, 4.665, 19.194], [1.333, 10.023, 22.912], [1.306, 1.419, 19.456], [7.843, 10.026, 21.333], [2.793, 2.736, 19.17], [0.179, 4.774, 23.346], [9.253, 1.275, 21.815], [6.583, 10.027, 22.914], [3.967, 1.212, 19.748], [10.065, 0.969, 15.739], [1.329, 6.522, 22.917], [9.101, 8.181, 19.717], [6.516, 1.387, 16.776], [5.187, 6.646, 18.407], [7.043, 8.49, 16.282], [7.056, 5.772, 12.411], [2.981, 9.957, 18.012], [-0.045, 9.985, 18.019], [1.596, 2.132, 14.019], [5.949, 8.246, 12.306], [3.551, 9.099, 16.037], [5.789, 1.666, 13.019], [3.234, 5.666, 17.097], [5.756, 1.47, 10.439], [2.294, 0.21, 13.34], [7.914, 10.421, 17.208], [-0.028, 9.892, 16.141], [9.121, 2.398, 14.345], [10.208, 2.044, 17.819], [1.03, 3.78, 12.109], [8.433, 6.217, 13.36], [9.904, 3.838, 16.364]]}, "run_times": ["melt and quench of 2 cells with the learned potential PET-MAD, 64 runs (163 atoms): 2,409 to 5,309 s each on 4 vCPUs (AMD EPYC, Intel Xeon).", "r²SCAN relaxation, 127 runs (163 atoms): 123 to 1,104 s each on 16 vCPUs (AMD EPYC, Intel Xeon).", "HSE06 single point, 4 runs (163 atoms): 705 to 958 s each on 16 vCPUs (AMD EPYC, Intel Xeon)."]}